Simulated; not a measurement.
{"formula": "Fe2O(CO3)2", "space_group": "C2/c", "property": "orbital make-up of the electronic states", "method": {"name": "r²SCAN+U+rVV10 (U = 2.5 eV on Fe), with Löwdin's projections of the states", "program": "our DFT code", "known_error": "In our tests on eleven compounds of Cr to Ni, VASP's U, which acts on other orbitals than our DFT code's, gave the d states 1 to 9 points more of the valence edge, in one made the lowest empty state another band's, and moved the d states' centre up by up to 0.4 eV and the anion's p down by up to 0.6 in the five where those were compared, while another choice of orbitals often changes a share by 10 to 60% of itself."}, "notes": ["Our DFT code projects the states on free atoms' orbitals, made orthogonal by Löwdin's method, and our own script averages over energy, so counts and shares are approximate.", "A shell's centre is the mean energy of the middle 80% of its filled states, over all its element's atoms, and its marks are the means around their 10% and 90% points. Its count includes its share of the bonds, so a formally empty shell has one too.", "What a shell has below the lowest energy that is counted, as in the 2s bands of N, O and F, is left out, so its count can be short.", "Energies are from the valence-band top, and states are counted down to −12 eV. A shell may have gaps between its marks, so its centre is a mean and needn't be a level. Weight in a distant band can pull a mark far out, and the centre too.", "The U lowers the filled states of the shell that it acts on and raises the empty ones, so these figures depend on its size.", "The shares of the highest filled and the lowest empty state are means over any states that are degenerate with them. Those within 0.3 eV can differ, since a flatter band nearby can outweigh that state.", "The rest of the states lies in shells that aren't named, such as most elements' outer s, or in no orbital, as between the atoms. Most metals' empty p shells aren't projected on, so their neighbours' counts and shares take in part of that weight.", "The remaining notes are on the crystal's structure and ground state.", "In our tests on oxides, the gap in r²SCAN with a U missed measured ones by 0.5 eV on average, and was about as often too wide as too narrow.", "r²SCAN+U+rVV10 can choose the wrong magnetic order, or give one to a crystal that really has none."], "caution": "The crystal's structure or ground state is in some doubt; see the notes after the results.", "values": {"filled_shells": {"Fe 3d": {"electrons_per_atom": 5.7, "centre_eV": -5.07, "lower_mark_eV": -7.4, "upper_mark_eV": -1.2}, "C 2p": {"electrons_per_atom": 1.4, "centre_eV": -6.31, "lower_mark_eV": -7.6, "upper_mark_eV": -4.4}, "O 2p": {"electrons_per_atom": 4.8, "centre_eV": -3.27, "lower_mark_eV": -7.7, "upper_mark_eV": -0.6}}, "shares_within_0.3_eV_of_the_valence_band_top_percent": {"O 2p": 81, "Fe 3d": 17, "the rest": 2}, "shares_within_0.3_eV_of_the_conduction_band_bottom_percent": {"Fe 3d": 86, "O 2p": 10, "C 2p": 2, "the rest": 2}, "shares_of_the_highest_filled_state_percent": {"O 2p": 79, "Fe 3d": 19, "the rest": 2}, "shares_of_the_lowest_empty_state_percent": {"Fe 3d": 88, "O 2p": 8, "C 2p": 2, "the rest": 3}}, "structure": {"cell": {"a": 4.855, "b": 8.63, "c": 12.903, "beta": 92.27}, "sites": [["Fe", "8f", 0.05, 0.0862, 0.3822], ["C", "8f", 0.0665, 0.2386, 0.9052], ["O", "4e", 0, 0.0318, 0.25], ["O", "8f", 0.0592, 0.3649, 0.6122], ["O", "8f", 0.0603, 0.1174, 0.5592], ["O", "8f", 0.1758, 0.2731, 0.1093]], "relaxed_in": "r²SCAN+U+rVV10 (U = 2.5 eV on Fe)", "starting_structure": "a calculated one from the Alexandria database"}, "ground_state": {"method": "r²SCAN+U+rVV10", "program": "our DFT code", "energy_above_hull_meV_per_atom": 85, "magnetic_order": "antiferromagnetic"}, "notes_on_the_results": {"notes": ["The remaining notes are on the crystal's structure and ground state.", "The crystal's relaxation began in space group P-1 with 22 atoms in the primitive cell, and ended within 0.03 Å of the higher symmetry of space group C2/c.", "The crystal's strongest bonds, judged by their lengths, formed layers before its relaxation, and now form a three-dimensional network.", "A non-collinear magnetic order, of which none was calculated, is likely to be lower."]}, "run_times": {"this_property": ["Our DFT code, r²SCAN+U+rVV10 single point with density of states (22 atoms, 108 k-points, 845-point k-mesh for the density of states, spin-polarised): 14 min on 16 vCPUs (Intel Xeon)."]}}